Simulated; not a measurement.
{"material": "amorphous Ta₆₀Al₂₄Ge₁₆ oxide", "nominal_atomic_percent": {"Al": 7.55, "Ge": 5.03, "O": 68.55, "Ta": 18.87}, "how_its_cells_were_made": "The learned potential PET-MAD-S 1.6 cooled 6 melts of about 99 atoms (starting temperature 3900 to 4400 K) at 85 to 97 K/ps, with its pressure corrected to DFT's, to 45% of their starting temperature, and then to 300 K in a few ps. VASP, in r²SCAN+rVV10 without spin, then relaxed each glass's atoms and volume at 0 K. Springs kept the hot anions from pairing. So fast a quench leaves more disorder than a real glass has, and the composition may really crystallise or unmix.", "cells": 6, "density": {"method": "The volume that VASP's r²SCAN+rVV10 gave after the learned potential's quench.", "known_error": "It was 4% from the measured density (root mean square) in 45 oxide glasses and dense films.", "g_per_cm3": 6.34}, "thermal_conductivity": {"method": "Calculated by the harmonic theory of Allen and Feldman, in r²SCAN+rVV10 without spin, by our plane-wave PAW DFT code. That relaxed each cell's atoms again at its volume, to 0.003 eV/Å, and found its force constants by perturbation theory, at 500 eV and Γ. They were interpolated to 4×4×4 wavevectors, with the long-ranged forces of the Born charges. A mode's diffusivity sums its couplings to the others by the heat flux, and we gave that sum's delta function a Gaussian's standard deviation of 1.2 meV, which is four spacings of the lower half of the modes. The modes have Bose–Einstein statistics, and the structure is frozen at every temperature. Anharmonicity, the long free paths of sound waves, any electrons' heat and a film's interfaces are left out.", "known_error": "It usually reads low, and it failed its check on films. For about 55 bulk oxide glasses at room temperature, it gave a median 0.8 of the measured value, and 0.65 to 1.1 for eight in ten. About a quarter of those were measured as diffusivities, which we multiplied by our own heat capacities. For 19 oxide and nitride films the median was 0.8 too, but that range was 0.5 to 1.6, and it predicted the changes between one laboratory's films no better than assuming none. In–Zn and In–Ga–Zn oxides read 0.45 to 0.75, and no oxide of Hf or Zr could be checked. Other temperatures are nearly unchecked, and the cold values can be much lower still, as Si₃N₄'s was at 100 K.", "numerical_tests": "In tests on three to fourteen oxide cells each, other k-points, a higher cutoff or HSE06 moved the value at 300 K by under 2%. Twice the atoms moved Al₂O₃'s by 2%, and SiO₂'s by −1 ± 8%. VASP's force constants, with our own sum, agreed within 3% in two cells.", "cautions": ["Some of these results are doubtful; see the notes after them."], "at_300_k_w_per_m_k": 0.701, "its_standard_error_over_the_cells": 0.02, "by_cell_at_300_k_w_per_m_k": {"1": 0.718, "2": 0.68, "3": 0.683, "4": 0.757, "5": 0.721, "6": 0.647}, "thermal_diffusivity_at_300_k_mm2_per_s": 0.316, "by_temperature_w_per_m_k": {"100 K": 0.358, "150 K": 0.487, "200 K": 0.58, "250 K": 0.649, "300 K": 0.701, "400 K": 0.771, "500 K": 0.812, "600 K": 0.839}, "notes_on_the_results": {"cautions": ["In cells 4 and 5, some interpolated modes away from Γ are imaginary, and are left out."]}}, "minimum_thermal_conductivity": {"method": "Cahill and Pohl's formula, for comparison, with the speeds of sound from Voigt's averages of VASP's r²SCAN+rVV10 elastic constants. For those a learned potential proposed how the ions follow a strain.", "known_error": "For about 75 oxides and nitrides, the value at 300 K was a median 1.0 times the measured one, and 0.7 to 1.6 for eight in ten. Such cells' Young's moduli average about a fifth under the measured ones, so the speeds are probably a tenth low.", "longitudinal_and_transverse_speeds_km_per_s": [4.43, 2.44], "at_300_k_w_per_m_k": 0.84, "at_high_temperature_w_per_m_k": 0.92}, "thermodynamics": {"method": "Our harmonic sums over the same r²SCAN+rVV10 modes of our DFT code, at constant volume.", "known_error": "They weren't checked against measurements. They leave out anharmonicity, expansion, the glass transition and the configurational entropy.", "heat_capacity_j_per_g_k": {"100 K": 0.143, "150 K": 0.214, "200 K": 0.271, "250 K": 0.315, "300 K": 0.349, "400 K": 0.396, "500 K": 0.424, "600 K": 0.441}, "vibrational_entropy_at_300_k_j_per_k_and_mole_of_atoms": 18.7, "zero_point_energy_mev_per_atom": 76.9}, "vibrations": {"method": "Our sums over the same harmonic r²SCAN+rVV10 modes and Allen–Feldman diffusivities of our DFT code, with the cells pooled. A participation ratio is 1 where all atoms share a mode's energy equally.", "known_error": "They weren't checked against measurements. In four cells of various glasses, VASP's wavenumbers agreed within about 5 cm⁻¹ (root mean square). So small a cell describes the lowest band poorly, and overstates a localised mode's participation ratio.", "columns": ["per cent of the modes", "their mean diffusivity in mm²/s", "per cent of the conductivity at 300 K", "their mean participation ratio at Γ", "per cent of the infrared intensity at Γ, by the Born charges of every cell"], "by_wavenumber_per_cm": {"0 to 100": [9.2, 0.546, 22.2, 0.23, 0.6], "100 to 200": [16.2, 0.356, 24.4, 0.36, 3.7], "200 to 300": [16.1, 0.32, 20.2, 0.41, 10.1], "300 to 400": [13.6, 0.284, 13.7, 0.38, 11.7], "400 to 500": [11.6, 0.198, 7.0, 0.29, 10.1], "500 to 600": [8.9, 0.155, 3.6, 0.2, 12.9], "600 to 700": [6.8, 0.207, 2.9, 0.16, 20.9], "700 to 800": [6.4, 0.266, 2.9, 0.2, 17.4], "800 to 900": [4.9, 0.297, 1.9, 0.2, 6.3], "900 to 1000": [5.0, 0.226, 1.1, 0.13, 5.1], "1000 to 1100": [1.3, 0.097, 0.1, 0.06, 1.2]}}, "dielectric_response": {"method": "Perturbation theory in r²SCAN+rVV10 by our DFT code, on a shifted 2×2×2 mesh, with the ions' part from the harmonic modes at Γ. One soft mode can dominate that part in a cell, so these are medians over every cell.", "known_error": "These weren't themselves checked against measurements. In 356 oxide cells both constants were a median 2% above those of a method in VASP, whose static constant erred by about 25% against measured oxides. That one was 1.6 to 1.8 times too high for five of nine films with much La or Zr, and only 0.4 to 0.6 of the four highest measured constants, those of Nb₂O₅, SrTa₂O₆, LaLuO₃ and a bismuth borate.", "electronic_dielectric_constant": 3.76, "static_dielectric_constant": 14.0, "mean_born_charges_e": {"Al": 3.22, "Ge": 3.78, "O": -2.23, "Ta": 5.79}}, "run_times": ["r²SCAN+rVV10 relaxation, perturbation theory with a field and Allen–Feldman sums in our DFT code, 6 runs (98 to 99 atoms): 468 to 546 s each on 16 vCPUs (AMD EPYC)."]}